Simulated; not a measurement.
{"formula": "LaY2Ag4Sn4", "space_group": "Immm", "property": "relaxed structure and formation energy", "method": {"name": "r²SCAN", "program": "dft", "known_error": "On alloys and other crystals with few anions or none in our tests, it missed measured formation enthalpies by 0.05 eV per atom and volumes by 1.5% on average. Its competing phases and elements may have used any of our builds. Put on one zero, their energies agreed within 0.13 meV per atom in nine of ten, but about one magnetic run in fifty ended in another state."}, "notes": ["A learned potential took the relaxation's first steps, and DFT finished it. No distortion of lower symmetry was looked for, except any that an order of spins or orbitals brings, so the crystal may be unstable against one.", "The values with spin–orbit coupling rest on a further run, with no atom moved. All the others leave it out.", "The hull is built from a list of measured and predicted phases of these elements, in the same method. Most of those were relaxed by a learned potential and then loosely by DFT, which in a few left the potential's cell as it was.", "In our tests the cohesive energies of 22 transition metals missed by 0.4 eV per atom on average, and a compound carries its elements' errors in proportion.", "The states at the Fermi level are averaged over about 0.1 eV.", "A label such as Sn1 counts that element's sites, in the structure's order.", "Our list of phases has no other structure of this formula, so none was compared.", "r²SCAN puts grey tin, the reference for Sn, about 0.1 eV per atom too far below white tin, the metal (against the real difference in Mehl et al., arXiv:2010.07168). So a metal's formation energy can be about 0.1 eV too high for each Sn atom, as our fit to measured intermetallics also finds, with a wide scatter. That changes its energy above the hull only where elemental Sn is a competing phase."], "structure": {"cell": {"a": 4.558, "b": 7.519, "c": 15.343}, "sites": [["La", "2a", 0, 0, 0], ["Y", "4j", 0.5, 0, 0.3718], ["Ag", "8l", 0, 0.305, 0.3293], ["Sn", "4h", 0, 0.1886, 0.5], ["Sn", "4i", 0, 0, 0.2196]], "relaxed_in": "r²SCAN", "before_relaxation": {"source": "a calculated one from the Open Quantum Materials Database", "space_group": "Immm", "cell": {"a": 4.572, "b": 7.523, "c": 15.402}, "sites": [["La", "2a", 0, 0, 0], ["Y", "4j", 0.5, 0, 0.3724], ["Ag", "8l", 0, 0.3039, 0.3295], ["Sn", "4h", 0, 0.1898, 0.5], ["Sn", "4i", 0, 0, 0.2189]]}}, "values": {"formation_energy_eV_per_atom": -0.582, "energy_above_hull_meV_per_atom": 0, "cohesive_energy_eV_per_atom": 3.92, "band_gap_eV": 0.0, "states_at_fermi_level_per_eV_per_atom": 0.22, "unenhanced_sommerfeld_coefficient_mJ_per_K2_per_mol_of_atoms": 0.52, "density_g_per_cm3": 7.72, "volume_Å3_per_atom": 23.9, "magnetic_order": "none", "formation_energy_with_spin_orbit_eV_per_atom": -0.584, "band_gap_with_spin_orbit_eV": 0.0, "states_at_fermi_level_with_spin_orbit_per_eV_per_atom": 0.22, "dimensions_of_bonding": 3, "is_polar": false, "nearest_neighbours_Å": {"Ag–Sn": 2.76, "Y–Sn": 3.26, "La–Sn": 3.27}, "neighbours": {"La": "6 Sn (4 at 3.27 and 2 at 3.37 Å) and 8 Ag at 3.77 Å", "Y": "6 Sn (2 at 3.26 and 4 at 3.33 Å), 6 Ag (4 at 3.30 and 2 at 3.42 Å) and 1 Y at 3.94 Å", "Ag": "4 Sn (1 at 2.76, 2 at 2.81 and 1 at 2.84 Å), 1 Ag at 2.93 Å, 3 Y (2 at 3.30 and 1 at 3.42 Å) and 2 La at 3.77 Å [2 more Ag at 3.43 Å]", "Sn1": "2 Ag at 2.76 Å, 1 Sn at 2.84 Å, 2 La at 3.27 Å and 4 Y at 3.33 Å", "Sn2": "6 Ag (4 at 2.81 and 2 at 2.84 Å), 2 Y at 3.26 Å and 1 La at 3.37 Å"}, "lowest_mixture_of_other_formulas": [{"formula": "YAgSn", "space_group": "P6_3mc", "share_of_atoms": 0.545, "formation_energy_eV_per_atom": -0.666, "structure_is_from": "the Materials Project"}, {"formula": "LaAg2Sn2", "space_group": "I4/mmm", "share_of_atoms": 0.455, "formation_energy_eV_per_atom": -0.475, "structure_is_by_analogy": true}], "energy_above_that_mixture_meV_per_atom": -3}, "notes_on_the_results": {"notes": ["The formation energy is relative to double hcp La, hcp Y (ferromagnetic in r²SCAN, unlike the real metal; the moments lower that metal by about 40 meV per Y atom), fcc Ag and grey Sn.", "No lower state came from starting with parallel spins."]}, "run_times": {"relaxation_and_ground_state": ["The learned potential PET-MAD, first guess at the structure, which DFT may not use (11 atoms): 11 s on 4 vCPUs (AMD EPYC).", "r²SCAN single point, 4 runs (11 atoms): from 11 s (135 k-points, light settings) to 20 s (135 k-points, spin-polarised, light settings) on 4 vCPUs (AMD EPYC), summing to 64 s.", "r²SCAN single point (11 atoms, 432 k-points): 12 s on 16 vCPUs (AMD EPYC).", "r²SCAN relaxation (11 atoms, 135 k-points, 5 steps): 12 s on 16 vCPUs (AMD EPYC).", "r²SCAN single point with band energies (11 atoms, 200 k-points, bands at 175 k-points): 19 s on 16 vCPUs (AMD EPYC).", "r²SCAN single point with density of states (11 atoms, 80 k-points, 640-point k-mesh for the density of states): 13 s on 16 vCPUs (AMD EPYC).", "r²SCAN+SOC single point with density of states (11 atoms, 80 k-points, 640-point k-mesh for the density of states): 41 s on 16 vCPUs (AMD EPYC).", "Together these used 31 vCPU-minutes."]}}